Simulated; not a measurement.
{"formula": "LaSeCl", "space_group": "Pnma", "property": "electronic permittivity and Born charges", "method": {"name": "HSE06 perturbation theory, with the ions held, on the structure from r²SCAN+rVV10", "program": "dft", "known_error": "In our tests of HSE06 on 19 crystals without moments, the electronic permittivity was typically 2% from the measured one, and at worst 35% too low."}, "notes": ["The indices and the reflectance, at normal incidence, hold well below the gap and above the vibrations, and the polarisability is by Clausius and Mossotti's relation. A single permittivity is a mean over directions, and the single index and the reflectance follow from the mean electronic permittivity. The principal indices are listed lowest first, and the birefringence is their spread.", "Tensors have x along a and y in the plane of a and b, and a Born tensor is that of the atom at its site's listed position, with a row for each direction of the field.", "The structure's stability wasn't tested in HSE06.", "The remaining notes are on the crystal's structure and ground state.", "The gap in r²SCAN+rVV10 is typically 20 to 30% too narrow, by our tests."], "caution": "Some of these results are doubtful; see the notes after them.", "structure": {"cell": {"a": 7.606, "b": 4.347, "c": 9.101}, "sites": [["La", "4c", 0.2416, 0.25, 0.1312], ["Se", "4c", 0.0411, 0.25, 0.8282], ["Cl", "4c", 0.1345, 0.25, 0.44]], "relaxed_in": "r²SCAN+rVV10", "starting_structure": "a calculated one from the Materials Project"}, "values": {"electronic_permittivity": 6.03, "refractive_index": 2.46, "principal_refractive_indices": [2.415, 2.46, 2.49], "birefringence": 0.074, "reflectance_below_the_gap": 0.177, "electronic_polarisability_Å3_per_formula_unit": 11.2, "electronic_permittivity_tensor": [[6.05, 0, 0], [0, 6.2, 0], [0, 0, 5.83]], "born_charges_e": [{"site": "La", "mean": 4.19, "tensor": [[4.18, 0, 0.37], [0, 4.32, 0], [0.15, 0, 4.06]]}, {"site": "Se", "mean": -2.52, "tensor": [[-2.62, 0, 0.32], [0, -2.84, 0], [0.28, 0, -2.11]]}, {"site": "Cl", "mean": -1.67, "tensor": [[-1.55, 0, -0.33], [0, -1.49, 0], [-0.28, 0, -1.96]]}]}, "ground_state": {"method": "r²SCAN+rVV10", "program": "dft", "energy_above_hull_meV_per_atom": 0, "magnetic_order": "none"}, "notes_on_the_results": {"notes": ["Those differ slightly, which adds to the error of any difference between the runs, and can by itself fail a check.", "The field's k-mesh was a little too coarse. So HSE06's response is corrected by two thirds of the change that r²SCAN shows from that mesh to a converged one, since HSE06's electronic permittivity changed by about that share in our tests. Uncorrected, the mean electronic permittivity is 5.92."]}, "run_times": {"this_property": ["HSE06 single point (12 atoms, 16 k-points): 20 s on 16 vCPUs (AMD EPYC).", "HSE06 DFPT permittivity and Born charges with their ground state (12 atoms, 16 k-points): 15 min on 16 vCPUs (AMD EPYC).", "r²SCAN DFPT permittivity and Born charges with their ground state (12 atoms, 16 k-points): 2.6 min on 4 vCPUs (AMD EPYC).", "r²SCAN DFPT permittivity and Born charges with their ground state (12 atoms, 54 k-points, further k-points of its own for the field's response): 36 s on 16 vCPUs (AMD EPYC).", "Together these used 4.4 vCPU-hours."]}}